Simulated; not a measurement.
{"formula": "Sc4AuGaO", "space_group": "Cmcm", "property": "electric field gradients and quadrupole couplings", "method": {"name": "r²SCAN", "program": "dft", "known_error": "These runs use's own PAW data, which differ from the ground state's."}, "notes": ["The gradients are for atoms at rest. Vzz is the tensor's principal value of largest size. A coupling is the size of eQVzz/h, for the isotope's tabulated quadrupole moment Q (Stone, IAEA, INDC(NDS)-0833, 2021). A site's number counts its element's sites in the structure's order.", "Spin–orbit coupling is left out, which can move the gradients at and beside Au. In our tests it moved some heavy elements' by next to nothing, and Bi's in Bi₂Se₃ by over half."], "caution": "Some of these results are doubtful; see the notes after them.", "values": {"sites": {"Sc1": {"Vzz_1e21_V_per_m2": -1.5, "asymmetry": 0.09, "isotope": "45Sc", "quadrupole_coupling_size_MHz": 7.98, "highest_NQR_line_MHz": 1.71}, "Sc2": {"Vzz_1e21_V_per_m2": 1.19, "asymmetry": 0.9, "isotope": "45Sc", "quadrupole_coupling_size_MHz": 6.32, "highest_NQR_line_MHz": 1.24}, "Sc3": {"Vzz_1e21_V_per_m2": 2.87, "asymmetry": 0.47, "isotope": "45Sc", "quadrupole_coupling_size_MHz": 15.2, "highest_NQR_line_MHz": 3.19}, "Au": {"Vzz_1e21_V_per_m2": 49.1, "asymmetry": 0.06, "Vzz_axis": "along b (towards a neighbouring Sc)", "isotope": "197Au", "quadrupole_coupling_size_MHz": 649, "highest_NQR_line_MHz": 325}, "Ga": {"Vzz_1e21_V_per_m2": 0.44, "asymmetry": 0.92, "isotope": "69Ga", "quadrupole_coupling_size_MHz": 1.83, "highest_NQR_line_MHz": 1.03}, "O": {"Vzz_1e21_V_per_m2": 2.82, "asymmetry": 0.02, "isotope": "17O", "quadrupole_coupling_size_MHz": 1.74, "highest_NQR_line_MHz": 0.523}}}, "structure": {"cell": {"a": 6.108, "b": 13.836, "c": 6.094}, "sites": [["Sc", "4c", 0, 0.0722, 0.25], ["Sc", "4c", 0, 0.4215, 0.25], ["Sc", "8d", 0.25, 0.25, 0], ["Au", "4c", 0, 0.8824, 0.25], ["Ga", "4c", 0, 0.6195, 0.25], ["O", "4c", 0, 0.2522, 0.25]], "relaxed_in": "r²SCAN", "starting_structure": "a calculated one from the Alexandria database"}, "ground_state": {"method": "r²SCAN", "program": "dft", "energy_above_hull_meV_per_atom": 80, "magnetic_order": "none"}, "notes_on_the_results": {"notes": ["By Löwdin's projections in the DFT code, Au's d orbitals hold 9.53 electrons, and dxy + dx²−y² − (dxz + dyz)/2 − dz² is +0.04, with z along the axis of Vzz. These counts move charge from anions to cations, so they compare only between sites with like neighbours, and to about 0.03 electron. A positive imbalance makes Vzz more positive, but uneven p orbitals, which aren't counted, often outweigh it.", "The gradient at Au is less sure than the known error says. Those of linear gold(I) were 11 to 38% too small, and those of square-planar gold(III) up to 1.9 mm/s off, most of all where the measured one is near zero.", "At Sc1, Sc2, Sc3, Ga and O, a coarser mesh of k-points may change the gradient by up to a quarter, or by 0.04 × 10²¹ V/m² where it is small.", "Where the asymmetry is near 1, Vzz's sign and axis say little."]}, "run_times": {"this_property": ["r²SCAN single point with electric field gradients (14 atoms, 864 k-points): 83 s on 4 vCPUs (Intel Xeon).", "r²SCAN single point with electric field gradients on a coarser k-mesh as a check (14 atoms, 420 k-points): 67 s on 4 vCPUs (Intel Xeon).", "r²SCAN single point (14 atoms, 420 k-points): 38 s on 16 vCPUs (Intel Xeon).", "Together these used 20 vCPU-minutes."]}}